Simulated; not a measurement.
{"material": "amorphous Al₅₆Si₃₄Y₁₀ oxide", "nominal_atomic_percent": {"Al": 20.97, "O": 62.55, "Si": 12.73, "Y": 3.75}, "how_its_cells_were_made": "The learned potential PET-MAD-S 1.6 cooled 6 melts of about 102 atoms (starting temperature 3800 to 4200 K) at 83 to 92 K/ps, with its pressure corrected to DFT's, to 45% of their starting temperature, and then to 300 K in a few ps. VASP, in r²SCAN+rVV10 without spin, then relaxed each glass's atoms and volume at 0 K. Springs kept the hot anions from pairing. So fast a quench leaves more disorder than a real glass has, and the composition may really crystallise or unmix.", "cell": "Number 2 of 6. One cell's values scatter about the glass's.", "atoms_in_the_cell": {"Al": 20, "O": 62, "Si": 13, "Y": 4}, "structure": {"method": "A learned potential's quench, last relaxed in r²SCAN+rVV10 by our DFT code.", "cubic_cell_side_angstrom": 10.641, "positions_angstrom": {"Al": [[6.26, 9.6, 0.58], [1.24, 3.51, 1.47], [6.6, 0.82, 8.81], [4.08, 4.94, 1.09], [9.36, 4.62, 0.68], [1.45, 8.65, 1.83], [1.27, 5.98, 3.86], [0.92, 0.74, 10.52], [6.55, 7.41, 6.86], [9.38, 4.86, 5.47], [1.78, 5.19, 6.49], [8.23, 8.9, 8.91], [7.86, 5.48, 8.29], [6.6, 3.36, 10.6], [4.02, 9.35, 2.22], [9.45, 1.46, 4.81], [1.94, 0.93, 2.97], [9.26, 9.78, 1.12], [7.71, 2.81, 6.78], [0.49, 8.55, 9.51]], "O": [[8.07, 1.76, 8.25], [1.33, 4.19, 3.27], [3.15, 6.0, 7.45], [10.57, 1.0, 9.01], [2.82, 3.78, 0.87], [10.46, 9.43, 2.46], [6.46, 5.7, 7.1], [8.64, 4.34, 6.99], [8.25, 5.4, 4.33], [9.41, 8.82, 10.22], [6.76, 4.58, 9.39], [5.11, 6.57, 4.77], [5.9, 1.87, 10.01], [8.72, 10.03, 7.7], [7.0, 9.98, 9.66], [10.11, 1.44, 6.57], [9.26, 5.29, 9.5], [3.33, 1.96, 3.07], [2.43, 9.91, 2.76], [9.26, 7.67, 3.84], [2.71, 5.75, 4.88], [5.87, 1.82, 3.1], [1.99, 0.22, 6.51], [6.84, 8.33, 5.37], [8.18, 3.12, 0.66], [7.77, 1.72, 5.44], [1.17, 7.15, 2.66], [0.91, 4.67, 8.03], [9.67, 0.84, 0.74], [0.58, 9.04, 7.86], [1.76, 3.46, 5.83], [5.42, 0.6, 7.58], [5.51, 8.09, 0.16], [3.71, 2.8, 7.66], [0.77, 1.57, 4.11], [3.94, 5.82, 2.57], [0.32, 5.72, 5.42], [5.33, 3.77, 1.02], [5.07, 7.92, 7.55], [3.17, 8.15, 1.16], [4.57, 1.55, 5.35], [4.09, 5.97, 10.31], [1.43, 1.61, 1.42], [2.39, 1.33, 9.72], [9.12, 10.29, 4.55], [5.19, 9.02, 3.48], [6.02, 3.1, 7.01], [0.77, 6.86, 9.62], [2.65, 8.32, 6.48], [3.17, 8.13, 9.18], [0.48, 4.5, 0.1], [8.64, 1.56, 3.04], [9.94, 3.32, 4.8], [8.91, 5.9, 1.76], [4.84, 10.48, 1.17], [1.09, 9.57, 0.22], [6.89, 7.15, 2.91], [10.14, 3.31, 1.86], [0.62, 8.98, 5.1], [7.89, 7.38, 8.13], [7.6, 9.8, 1.72], [4.62, 3.96, 4.34]], "Si": [[4.64, 2.38, 3.94], [9.42, 0.8, 7.88], [4.13, 5.47, 4.11], [6.0, 7.75, 4.11], [10.03, 9.06, 4.06], [1.42, 9.38, 6.51], [8.36, 6.48, 3.15], [0.89, 3.17, 4.51], [4.01, 7.6, 10.48], [4.87, 1.94, 6.89], [0.3, 5.37, 9.35], [3.51, 7.62, 7.64], [9.11, 2.1, 1.64]], "Y": [[4.89, 4.73, 8.18], [3.95, 1.86, 0.58], [1.64, 1.93, 7.68], [6.98, 0.21, 3.89]]}}, "density": {"method": "The volume that VASP's r²SCAN+rVV10 gave after the learned potential's quench.", "known_error": "It was 4% from the measured density (root mean square) in 45 oxide glasses and dense films.", "g_per_cm3": 3.1}, "thermal_conductivity": {"method": "Calculated by the harmonic theory of Allen and Feldman, in r²SCAN+rVV10 without spin, by our plane-wave PAW DFT code. That relaxed the cell's atoms again at its volume, to 0.003 eV/Å, and found its force constants by perturbation theory, at 500 eV and Γ. They were interpolated to 4×4×4 wavevectors, with the long-ranged forces of the Born charges. A mode's diffusivity sums its couplings to the others by the heat flux, and we gave that sum's delta function a Gaussian's standard deviation of 1.5 meV, which is four spacings of the lower half of the modes. The modes have Bose–Einstein statistics, and the structure is frozen at every temperature. Anharmonicity, the long free paths of sound waves, any electrons' heat and a film's interfaces are left out.", "known_error": "It usually reads low, and it failed its check on films. For about 55 bulk oxide glasses at room temperature, it gave a median 0.8 of the measured value, and 0.65 to 1.1 for eight in ten. About a quarter of those were measured as diffusivities, which we multiplied by our own heat capacities. For 19 oxide and nitride films the median was 0.8 too, but that range was 0.5 to 1.6, and it predicted the changes between one laboratory's films no better than assuming none. In–Zn and In–Ga–Zn oxides read 0.45 to 0.75, and no oxide of Hf or Zr could be checked. Other temperatures are nearly unchecked, and the cold values can be much lower still, as Si₃N₄'s was at 100 K.", "at_300_k_w_per_m_k": 1.04, "along_x_y_and_z_at_300_k_w_per_m_k": [1.08, 0.974, 1.05], "by_temperature_w_per_m_k": {"100 K": 0.452, "150 K": 0.672, "200 K": 0.834, "250 K": 0.951, "300 K": 1.04, "400 K": 1.15, "500 K": 1.22, "600 K": 1.26}}, "dielectric_response": {"method": "Perturbation theory in r²SCAN+rVV10 by our DFT code, on a shifted 2×2×2 mesh, with the ions' part from the harmonic modes at Γ. One soft mode can dominate that part in a cell.", "known_error": "These weren't themselves checked against measurements. In 356 oxide cells both constants were a median 2% above those of a method in VASP, whose static constant erred by about 25% against measured oxides. That one was 1.6 to 1.8 times too high for five of nine films with much La or Zr, and only 0.4 to 0.6 of the four highest measured constants, those of Nb₂O₅, SrTa₂O₆, LaLuO₃ and a bismuth borate.", "electronic_dielectric_constant": 2.69, "static_dielectric_constant": 7.12, "mean_born_charges_e": {"Al": 2.74, "O": -1.78, "Si": 3.19, "Y": 3.57}}, "run_times": ["r²SCAN+rVV10 relaxation, perturbation theory with a field and Allen–Feldman sums in our DFT code (99 atoms): 396 s on 16 vCPUs (AMD EPYC)."]}